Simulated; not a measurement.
{"formula": "CaTe2F10", "space_group": "C2/c", "property": "Seebeck coefficient against doping and temperature", "of": {"carriers": "electrons"}, "method": {"name": "Boltzmann equation at a constant relaxation time, on r²SCAN's bands with spin–orbit coupling and without rVV10", "program": "The DFT code and BoltzTraP2 26.3.1", "known_error": "In our only tests with gaps over 1 eV in r²SCAN, on three oxides and TiCoSb, whose gaps reach 2.2 eV, it fell short of all 14 measured coefficients, typically by a third."}, "notes": ["BoltzTraP2 interpolated the bands from 123 k-points that symmetry leaves distinct, and misses further points near the edges by about 2 meV.", "Each mass is that of one parabolic band with as many electrons and the same conductivity or Seebeck coefficient.", "The values without an axis are for grains of all orientations side by side. In so low a symmetry the axes are the conductivity's principal ones, which are found anew at each doping and temperature.", "While one sign of carrier conducts, the coefficient depends on how the relaxation time changes with energy, and not on its length. The second set of values has scattering in proportion to the density of states, which in doped crystals missed measurements by more, nearly always falling short, and sometimes had the wrong sign.", "The highest power factor is sought among the dopings of 10¹⁷ to 10²¹ per cm³ that give the coefficient the carriers' own sign, and leave the Fermi level within 0.5 eV of the gap.", "Doping only moves the Fermi level in the static crystal's bands, which is crude at 10²¹ per cm³. Phonon drag and polarons are left out, and whether the crystal can be so doped or so heated isn't calculated.", "The remaining notes are on the crystal's structure and ground state.", "The gap of a halide in r²SCAN+rVV10 is typically 25 to 35% too narrow, by our tests."], "caution": "The crystal's structure or ground state is in some doubt; see the notes after the results.", "values": {"net_doping_per_cm3": [1e+18, 1e+19, 1e+20, 1e+21], "seebeck_coefficient_microvolt_per_K": {"300 K": [-636, -438, -246, -81], "600 K": [-721, -523, -325, -136], "900 K": [-762, -564, -366, -170]}, "seebeck_coefficient_with_scattering_by_density_of_states_microvolt_per_K": {"300 K": [-568, -370, -175, -16], "600 K": [-661, -462, -265, -82], "900 K": [-715, -516, -319, -128]}, "seebeck_coefficient_by_axis_microvolt_per_K": {"best conducting": {"300 K": [-629, -431, -238, -78], "600 K": [-718, -520, -323, -136], "900 K": [-759, -561, -363, -167]}, "second": {"300 K": [-630, -432, -239, -74], "600 K": [-715, -516, -319, -130], "900 K": [-759, -560, -362, -168]}, "third": {"300 K": [-680, -482, -287, -98], "600 K": [-741, -543, -344, -146], "900 K": [-774, -576, -378, -180]}}, "conductivity_over_relaxation_time_1e18_per_ohm_m_s": {"300 K": [0.012, 0.12, 1.2, 7.8], "600 K": [0.007, 0.069, 0.68, 5.2], "900 K": [0.0047, 0.046, 0.46, 3.9]}, "conductivity_over_relaxation_time_by_axis_1e18_per_ohm_m_s": {"best conducting": {"300 K": [0.017, 0.17, 1.6, 10], "600 K": [0.0093, 0.093, 0.9, 7.0], "900 K": [0.0062, 0.062, 0.6, 5.1]}, "second": {"300 K": [0.014, 0.14, 1.4, 8.6], "600 K": [0.0078, 0.077, 0.75, 5.7], "900 K": [0.0051, 0.051, 0.5, 4.1]}, "third": {"300 K": [0.0051, 0.051, 0.52, 4.6], "600 K": [0.0038, 0.038, 0.37, 3.1], "900 K": [0.0027, 0.027, 0.27, 2.3]}}, "fermi_level_above_the_conduction_band_bottom_eV": {"300 K": [-0.13, -0.07, -0.01, 0.08], "600 K": [-0.33, -0.21, -0.09, 0.04], "900 K": [-0.56, -0.38, -0.2, 0.0]}, "conductivity_mass_in_electron_masses": {"300 K": [2.3, 2.3, 2.4, 3.6], "600 K": [4.0, 4.1, 4.2, 5.4], "900 K": [6.0, 6.1, 6.2, 7.3]}, "seebeck_mass_in_electron_masses": {"300 K": [3.0, 3.0, 3.0, 2.8], "600 K": [2.9, 2.9, 2.9, 2.7], "900 K": [2.7, 2.7, 2.6, 2.5]}, "highest_power_factor_over_relaxation_time_1e10_W_per_m_K2_s": {"300 K": 8.3, "600 K": 11, "900 K": 11}, "doping_at_that_power_factor_per_cm3": {"300 K": 3e+20, "600 K": 5e+20, "900 K": 8e+20}, "seebeck_coefficient_at_that_power_factor_microvolt_per_K": {"300 K": -169, "600 K": -188, "900 K": -193}, "gap_of_these_bands_eV": 5.73}, "structure": {"cell": {"a": 17.511, "b": 4.269, "c": 10.123, "beta": 111.02}, "sites": [["Ca", "4e", 0, 0.1287, 0.25], ["Te", "8f", 0.1538, 0.4985, 0.549], ["F", "8f", 0.0612, 0.227, 0.511], ["F", "8f", 0.0658, 0.3386, 0.8614], ["F", "8f", 0.0939, 0.3029, 0.1593], ["F", "8f", 0.1733, 0.167, 0.429], ["F", "8f", 0.1978, 0.2177, 0.706]], "relaxed_in": "r²SCAN+rVV10", "starting_structure": "a calculated one from the Open Quantum Materials Database"}, "ground_state": {"method": "r²SCAN+rVV10", "program": "dft", "energy_above_hull_meV_per_atom": 9, "magnetic_order": "none"}, "notes_on_the_results": {"notes": ["The bands have a gap of 5.73 eV, against a gap of 5.83 eV without spin–orbit coupling.", "Within 0.3 eV of their bottom, the conduction bands have minima at Γ (one valley), at a point near k = (1, 0.27, 0) (2 valleys, 0.05 eV higher) and at Γ (one valley, 0.17 eV higher). Here k is in the reciprocal axes of the conventional cell. Valleys with a barrier of under 15 meV between them count as one.", "The remaining notes are on the crystal's structure and ground state.", "The crystal's relaxation moved far from the starting structure."]}, "run_times": {"this_property": ["r²SCAN single point (26 atoms, 36 k-points): 12 s on 4 vCPUs (AMD EPYC).", "r²SCAN single point (26 atoms, 108 k-points): 12 s on 16 vCPUs (AMD EPYC).", "r²SCAN single point with band energies, 3 runs (26 atoms, 36 k-points): from 6 s (bands at 15 k-points) to 14 s (bands at 65 k-points) on 16 vCPUs (AMD EPYC), summing to 29 s.", "r²SCAN+SOC single point with band energies, 3 runs (26 atoms, 36 k-points): from 25 s (bands at 5 k-points) to 91 s (bands at 123 k-points) on 16 vCPUs (Intel Xeon), summing to 2.8 min.", "BoltzTraP2, band interpolation and Boltzmann transport (26 atoms, 10 bands, 123 irreducible k-points): 4 s on 4 vCPUs (Intel Xeon).", "BoltzTraP2, band interpolation and search for valleys (26 atoms, 10 bands, 123 irreducible k-points): 2 s on 4 vCPUs (Intel Xeon).", "Together these used 56 vCPU-minutes."]}}